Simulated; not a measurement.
{"formula": "V4O7", "space_group": "P-1", "property": "the gap and the moments in a hybrid functional", "method": {"name": "a hybrid functional, starting from the crystal as relaxed in r²SCAN+U (U = 1 eV on V)", "program": "dft", "settings": {"hybrid": "r2SCANh"}, "run_in": "r²SCANh", "as_run": ["The DFT code calculated the crystal as relaxed in r²SCAN+U, with no atom moved and in its magnetic order, in r²SCANh, which has 10% exact exchange at every range, with the rest of exchange and correlation from r²SCAN."], "in_general": "Bands and any moments are made self-consistent in the hybrid from the ground state's magnetic order, with atoms held and without spin–orbit coupling. The less a crystal screens, the more exact exchange it needs. In our tests against 125 nonmagnetic solids' measured gaps, HSE06 was mostly nearer where PBE0 gave under 5 eV, which averaged 0.5 too wide. PBE0 was nearer above. Beyond 6.5 eV both fell short. The DFT code gives the levels and the moments, and our own scripts find the band edges among them."}, "notes": ["The DFT code calculated the crystal as relaxed in r²SCAN+U, with no atom moved and in its magnetic order, in r²SCANh, which has 10% exact exchange at every range, with the rest of exchange and correlation from r²SCAN."], "values": {"band_gap_by_r²SCANh_in_eV": 0.91}, "structure": {"cell": {"a": 5.553, "b": 6.854, "c": 6.966, "alpha": 63.31, "beta": 71.54, "gamma": 76.48}, "sites": [["V", "2i", 0.193, 0.0972, 0.2565], ["V", "2i", 0.1868, 0.102, 0.7542], ["V", "2i", 0.2754, 0.6319, 0.5925], ["V", "2i", 0.2776, 0.6259, 0.0893], ["O", "2i", 0.03, 0.1689, 0.0155], ["O", "2i", 0.0852, 0.4001, 0.2513], ["O", "2i", 0.1656, 0.7726, 0.302], ["O", "2i", 0.2008, 0.944, 0.5727], ["O", "2i", 0.3576, 0.3294, 0.5929], ["O", "2i", 0.4041, 0.525, 0.8496], ["O", "2i", 0.4528, 0.8902, 0.8708]], "relaxed_in": "r²SCAN+U (U = 1 eV on V)", "starting_structure": "a measured one from the Crystallography Open Database"}, "notes_on_the_results": {"notes": ["Band gap (r²SCANh): 0.91 eV, indirect, from the zone-boundary point k = (0, 0, 0.5) to the zone-boundary point k = (0.5, 0, 0). Both edges belong to the majority spin. The least direct gap within one spin is 1.03 eV, at the zone-boundary point k = (0, 0, 0.5). r²SCAN+U's own gap is 0.28 eV, and its least direct gap within one spin is 0.40 eV. Here k is in the reciprocal axes of the conventional cell.", "Moments in r²SCANh: V1 1.44 (1.43 before), V2 0.87 (0.89 before), V3 1.44 (1.43 before), V4 0.93 (0.96 before) μB, with a net moment of 6.00 μB per formula unit."]}, "run_times": {"this_calculation": ["r²SCANh single point, 2 runs (22 atoms, 36 k-points, spin-polarised): 3.6 to 4.2 min each on 16 vCPUs (AMD EPYC).", "r²SCANh single point with band energies, 3 runs (22 atoms, 36 k-points, bands at 7 k-points, spin-polarised): 5.3 to 15 min each on 16 vCPUs, summing to 35 min.", "PBEsol+U single point, 2 runs (22 atoms, 12 k-points, spin-polarised): 9 to 14 s each on 4 vCPUs (AMD EPYC).", "PBEsol+U search for the lowest filling of the orbitals (22 atoms, 12 k-points, spin-polarised, light settings): 99 s on 4 vCPUs (AMD EPYC).", "Together these used 12 vCPU-hours."]}}